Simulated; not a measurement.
{"formula": "AgAuCl4", "space_group": "C2/c", "property": "dielectric response", "method": {"name": "r²SCAN perturbation theory for the field, and r²SCAN+rVV10 finite displacements for the vibrations, at 0 K", "program": "dft", "known_error": "In our tests against measurements, in r²SCAN, electronic permittivities under 5, in transition metals' compounds, were typically 10% off (4 crystals), and static ones under 20 were 4% off (85, mostly measured at room temperature)."}, "notes": ["In our tests on crystals that have gaps under 1.5 eV and no Pb or Bi, the electronic permittivity was up to 40% off.", "The indices and the reflectance, at normal incidence, hold well below the gap and above the vibrations, and the polarisability is by Clausius and Mossotti's relation. A single permittivity is a mean over directions, and the single index and the reflectance follow from the mean electronic permittivity. The principal indices are listed lowest first, and the birefringence is their spread.", "Tensors have x along a and y in the plane of a and b, and a Born tensor is that of the atom at its site's listed position, with a row for each direction of the field. An element's sites are numbered in the structure's order.", "The listed frequencies are harmonic, at Γ and transverse, with each degenerate set given once. Stability away from Γ wasn't calculated.", "The values leave out spin–orbit coupling.", "The remaining notes are on the crystal's structure and ground state.", "r²SCAN+rVV10 puts Cu's and Ag's filled d levels too high, so such a compound's gap is typically 1 to 2 eV too narrow, and can close."], "caution": "Some of these results are doubtful; see the notes after them.", "structure": {"cell": {"a": 12.405, "b": 4.024, "c": 13.041, "beta": 117.84}, "sites": [["Ag", "4e", 0, 0.4836, 0.25], ["Au", "4a", 0, 0, 0], ["Cl", "8f", 0.1206, 0.016, 0.4087], ["Cl", "8f", 0.1404, 0.3197, 0.6502]], "relaxed_in": "r²SCAN+rVV10", "starting_structure": "a measured one from the Crystallography Open Database"}, "values": {"static_permittivity": 6.65, "electronic_permittivity": 4.74, "ionic_permittivity": 1.91, "refractive_index": 2.18, "principal_refractive_indices": [1.981, 2.132, 2.399], "birefringence": 0.418, "reflectance_below_the_gap": 0.137, "electronic_polarisability_Å3_per_formula_unit": 19.1, "static_permittivity_tensor": [[6.36, 0, -1.09], [0, 5.75, 0], [-1.09, 0, 7.85]], "electronic_permittivity_tensor": [[5.04, 0, -0.59], [0, 3.92, 0], [-0.59, 0, 5.26]], "born_charges_e": [{"site": "Ag", "mean": 1.35, "tensor": [[0.94, 0, -0.52], [0, 1.41, 0], [-0.34, 0, 1.7]]}, {"site": "Au", "mean": 1.34, "tensor": [[1.43, -0.35, -0.11], [-0.47, 1.08, -0.1], [-0.3, -0.51, 1.51]]}, {"site": "Cl1", "mean": -0.61, "tensor": [[-0.76, 0.09, 0.51], [-0.05, -0.46, 0.25], [0.6, 0.13, -0.61]]}, {"site": "Cl2", "mean": -0.74, "tensor": [[-0.43, -0.04, -0.19], [0.03, -0.79, -0.09], [-0.28, -0.19, -0.99]]}], "infrared_active_frequencies_cm-1": [31, 33, 50, 62, 78, 78, 128, 130, 141, 154, 167, 172, 194, 197, 334, 340, 343, 349], "permittivity_that_each_adds": [0.05, 0.07, 0.26, 0.16, 0.68, 0.15, 0.09, 0.03, 0.05, 0.11, 0.03, 0.03, 0.0, 0.04, 0.08, 0.01, 0.08, 0.0], "other_optical_frequencies_cm-1": [26, 47, 63, 83, 91, 93, 105, 122, 142, 195, 203, 303, 304, 324, 327], "highest_polar_longitudinal_frequency_cm-1": 350}, "ground_state": {"method": "r²SCAN+rVV10", "program": "dft", "energy_above_hull_meV_per_atom": 0, "magnetic_order": "none"}, "notes_on_the_results": {"notes": ["Light that passes straight through the layers has indices of 1.981 and 2.386, which differ by 0.405. The least direct gap is only 0.71 eV in r²SCAN+rVV10, whose gaps are usually too narrow, so the electronic permittivity and the figures that grow with it may be too large. In our tests r²SCAN's ε∞ was 7% above measurement in GaAs, but 29% in Cu₂O, whose band edge has d states.", "For a field straight across the layers the static permittivity is 5.78. Of the 1.91 that the ions add to the mean permittivity, 0.68 comes from the vibration at 78 cm⁻¹ (kinetic energy 60% Ag, 24% Cl and 15% Au), 0.26 from that at 50 cm⁻¹ (49% Ag, 39% Au and 12% Cl) and 0.16 from that at 62 cm⁻¹ (54% Au, 23% Cl and 22% Ag). The polar vibrations' mean frequency, weighted by what each adds and taken over inverse squares, is 72 cm⁻¹. That leaves out those under 33 cm⁻¹, which together add only 0.05.", "The lowest optical vibration's kinetic energy is 87% Ag and 13% Cl, and the highest one's 76% Cl and 24% Au.", "The structure's symmetry forbids piezoelectricity."]}, "run_times": {"this_property": ["r²SCAN+rVV10 finite-difference Γ-point phonons with their ground state (12 atoms, 162 k-points): 95 s on 16 vCPUs (AMD EPYC).", "r²SCAN DFPT permittivity and Born charges with their ground state (12 atoms, 162 k-points, further k-points of its own for the field's response): 59 s on 16 vCPUs (AMD EPYC).", "Together these used 41 vCPU-minutes."]}}